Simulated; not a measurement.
{"formula": "NiCrTeO6", "space_group": "P-31c", "property": "magnetic ground state among collinear orders", "method": {"name": "r²SCAN+U (U = 2.4 eV on Ni and 1 eV on Cr)", "program": "dft", "known_error": "On oxides and halides with a U in our tests, it told rightly whether a magnet has a net moment or is an antiferromagnet in 158 of 184, missed measured ordered moments by 0.3 μB on average, and gave an order to 10 of 11 that really have none. Its competing phases and elements may have used one too. Put on one zero, their energies agreed within 0.13 meV per atom in nine of ten, but about one magnetic run in fifty ended in another state."}, "notes": ["The moments are spins alone, and a site's is that within a sphere whose radius is about 0.4 of its atom's shortest bond.", "The values with spin–orbit coupling rest on a further run, with no atom moved and the spins started along c. All the others leave it out.", "The polarisation is averaged over about 0.1 eV, and is negative since it favours the spin of the negative moments."], "caution": "Some of these results are doubtful; see the notes after them.", "values": {"magnetic_order": "ferrimagnetic", "kind_of_order_is_decided_in_this_method": true, "net_moment_μB_per_formula_unit": 0.0, "site_moments_μB": {"Ni": 1.74, "Cr": -1.76, "O": 0.05}, "spin_polarisation_at_fermi_level_percent": -100, "whole_band_gap_of_the_insulating_spin_eV": 2.36, "with_spin_orbit": {"sizes_of_spin_moments_μB": {"Ni": 1.74, "Cr": 1.76}}, "without_it_on_the_same_k_points": {"sizes_of_spin_moments_μB": {"Ni": 1.74, "Cr": 1.76}}, "list_of_orders": [{"order": "the ground state's order (spins opposed in all of the Cr–Ni pairs at 3.63 Å, none of the Ni–Ni pairs at 5.00 Å and none of the Cr–Cr pairs at 5.26 Å)", "energy_meV_per_magnetic_atom": -25}, {"order": "spins opposed in 2/3 of the Cr–Ni pairs at 3.63 Å, 2/3 of the Ni–Ni pairs at 5.00 Å and 2/3 of the Cr–Cr pairs at 5.26 Å", "energy_meV_per_magnetic_atom": -15.1}, {"order": "spins opposed in half of the Cr–Ni pairs at 3.63 Å, none of the Ni–Ni pairs at 5.00 Å and none of the Cr–Cr pairs at 5.26 Å", "energy_meV_per_magnetic_atom": -14.8}, {"order": "parallel spins", "energy_meV_per_magnetic_atom": 0}]}, "structure": {"cell": {"a": 5.002, "c": 8.801}, "sites": [["Ni", "2b", 0, 0, 0], ["Cr", "2c", "1/3", "2/3", 0.25], ["Te", "2d", "2/3", "1/3", 0.25], ["O", "12i", 0.0023, 0.3522, 0.1332]], "relaxed_in": "r²SCAN+U (U = 2.4 eV on Ni and 1 eV on Cr)", "starting_structure": "a calculated one from the Open Quantum Materials Database"}, "ground_state": {"method": "r²SCAN+U", "program": "dft", "energy_above_hull_meV_per_atom": 78}, "notes_on_the_results": {"notes": ["By their coarse meshes of k-points, the list's energies can be several meV off.", "Spins are opposed in all of the Cr–Ni pairs at 3.63 Å and in none of the Ni–Ni pairs at 4.40 Å.", "This is the lowest state found from 15 collinear starts. The list's distances and energies, per Ni or Cr atom, are from rougher runs with fewer k-points, on the structure relaxed from parallel spins. With the full k-points, and relaxed only where that promised a gain, this state lies 25 meV per Ni or Cr atom below parallel spins. Relaxing this order promised next to no gain, so its structure is the one to which the parallel start relaxed. The list leaves out further states, from −11.6 up.", "The Cr ions lie on a symmetry axis and, by a rough count from the net moment, may have their d level partly filled, and no run started from a Jahn–Teller distortion that alternates from ion to ion. So r²SCAN+U could have missed a gap that needs such a distortion, or an order of the orbitals or charges.", "The electrons with a U may settle in several states, and this is the lowest that a search found in this cell.", "It is a half-metal, with its gap in the spin of the positive moments.", "The crystal comes out as a metal with its U, which suits insulators: a U favours moments, and an order of charges or orbitals that would open a gap can be missed."]}}